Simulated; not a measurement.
{"formula": "CdHF3", "space_group": "P2_1/c", "property": "band gap", "method": {"name": "HSE06, without phonons or spin–orbit coupling, but for the values that name the coupling", "program": "dft"}, "notes": ["HSE06's band edges were sought on its k-mesh, at points where the ground state's bands lie at or near their edges, and where its own levels pointed to a narrower gap. So a place that symmetry doesn't fix is usually taken from those bands, and is only rough.", "Coordinates of k are in the reciprocal axes of the conventional cell."], "structure": {"cell": {"a": 5.792, "b": 6.549, "c": 8.127, "beta": 135.08}, "sites": [["Cd", "4e", 0.1302, 0.1462, 0.2721], ["H", "4e", 0.4818, 0.5468, 0.3329], ["F", "4e", 0.2224, 0.1157, 0.0372], ["F", "4e", 0.2526, 0.0137, 0.7312], ["F", "4e", 0.3167, 0.6616, 0.9435]], "relaxed_in": "r²SCAN", "starting_structure": "a calculated one from the Alexandria database"}, "values": {"band_gap_eV": 6.07, "gap_type": "indirect", "valence_top_at": "near k = (0.17, 0, −0.03)", "conduction_bottom_at": "Γ", "least_direct_gap_eV": 6.12, "least_direct_gap_at": "Γ", "band_gap_with_spin_orbit_eV": 6.06}, "ground_state": {"method": "r²SCAN", "program": "dft", "energy_above_hull_meV_per_atom": 21, "band_gap_eV": 4.65, "magnetic_order": "none"}, "notes_on_the_results": {"notes": ["At their nearest, the two edges' k-points lie 0.24 Å⁻¹ apart.", "The gap with spin–orbit coupling is HSE06's, less the 0.01 eV that the coupling takes from the gap in r²SCAN on this structure."], "on_the_method": {"known_error": "In our tests on 19 halides to which it gave over 6 eV, HSE06 was 2 eV narrower than the measured gap on average."}}, "run_times": {"this_property": ["HSE06 single point with band energies (20 atoms, 36 k-points, bands at 8 k-points): 20 s on 16 vCPUs (Intel Xeon).", "r²SCAN+SOC single point with band energies (20 atoms, 48 k-points, with a search for the band edges over many further k-points): 17 s on 16 vCPUs (Intel Xeon).", "Together these used 9.9 vCPU-minutes.", "Of these, the runs added for a study of the band edges with spin–orbit coupling (methods run: r²SCAN+SOC) used 4.5 vCPU-minutes.", "A calculation may also rest on runs that weren't added for it."]}}